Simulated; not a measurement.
{"step": "H2O* → OH* + H*", "covered_by": "PhEt*, 3 in the cell, or 1.7 a nm²", "abbreviations": {"PhEt": "ethylbenzene, C8H10"}, "face": "Mo(110)", "about": "Part of a network of reactions for the thermal atomic layer deposition of Mo on itself. The slab was cut from the crystal at rev-vdW-DF2's lattice (a = 3.149 Å), and is 6.7 Å thick, with its lowest 50% of atoms held. In rev-vdW-DF2's tests of this slab with Cl, CO and an adatom, a finer k-mesh than the energies' moved an energy of adsorption by up to 0.03 eV (1.5%), a wider cell (where the site was the same) by 0.02 eV (0.8%), and more held layers by 0.02 eV (0.9%), where the percentages are of those energies' mean size. ", "method": "Plane-wave PAW DFT in our DFT code. rev-vdW-DF2 made the structures and vibrations, from starts that learned potentials proposed, and r²SCAN+rVV10, optB88-vdW and RPBE are single points on those structures. optB88-vdW is close kin to rev-vdW-DF2, so their agreement shows little. RPBE has no dispersion, so it binds large fragments too weakly, to the slab and to each other. A star marks what is adsorbed. Energies are electronic, with no zero-point energy unless they say so. PET-MAD ran with D3 dispersion. The slab is Mo100, with its lowest 50 atoms held, in a cell of 1.75 nm² by 25 Å, with a dipole correction. Its k-mesh is 2×2 shifted for structures and 3×3 for energies, which are extrapolated from a Gaussian smearing of 0.2 eV. Each energy had a search for lower electronic states. rev-vdW-DF2's also tested for a magnet, and the other methods have spin only where it found one. In a bond or a structure the slab's atoms are marked (s) and the layer's (l), and z is from the slab's highest atom under the layer alone. Atoms count as bonded within 1.22 times the sum of their covalent radii plus 0.1 Å, and hollows of different stacking aren't told apart. Wavenumbers are with the slab held still, so by the reduced mass the stretch of a bond to one of its atoms is too low, by up to about half where that atom is much the lighter. The layer is held still too, so the stretch of a heavy atom's bond to one of its light atoms can be several times too low. The layer's copies are spectators, and whatever the equation names is added to them. Every structure has that same count, which stay whole on the slab but are arranged anew, and its energy is taken against the layer alone, as its own search arranged it, which needn't be the lowest way. What is added can squeeze the spectators into the rest of a small cell, which can cost more than on a wide face at this coverage. Only a metal atom that is added, bare or in a complex, may bond to spectators, and not if one of its ligands is their like. Any other bond to one counts as another species, and so as another step. Whether such a layer would form, or last at a process's temperature, isn't tested here. Each reactant and product is at its lowest found, in a cell of its own with the whole layer.", "the_layer_alone_in_rev-vdW-DF2": {"copies_by_their_bonds": {"C to 1 Mo (×3); C to 2 Mo (×2); C to 3 Mo": 3}}, "search": "The learned potential PET-MAD began 18 scans and 40 guesses with the bonds half made, tried tops in 64 further arrangements of the spectators, and refined the lowest. DFT tried 3 of its lowest paths, and a lower one may exist. Moves between sites, of the spectators too, are taken to be faster than the step.", "known_errors": ["Against 15 barriers of small molecules on Ru, Rh, Ir and NiAl, derived from measurements (three are those of functionals that match molecular beams, one of them RPBE), the mean absolute error was 0.41 eV (46% of the mean size) in rev-vdW-DF2, 0.50 (55%) in r²SCAN+rVV10, 0.35 (39%) in optB88-vdW and 0.16 (18%) in RPBE. On average rev-vdW-DF2 put the 7 from the gas 0.56 eV (77%) too low, the 5 splittings on the surface 0.29 eV (31%) too low and the 3 recombinations 0.28 eV (22%) too high. In rev-vdW-DF2, 29 differences between them of over 0.2 eV (0.87 on average) were 58% off, and 86% had the right sign. So rev-vdW-DF2 missed our pass mark (0.2 eV and 25%, with differences under 50% off and 85% right in sign). RPBE met it. Trends between faces are barely tested. No measured case had a halogen, a precursor or a large ligand, or was on Mo or a silicide.", "That check is of clean faces. Among spectators only two values were checked, water's binding among O on Ru and CO's barrier to burning among O on Rh (with 0.44 of a layer, against the measured 0.5), and the mean absolute error was 0.18 eV (20% of the mean size) in rev-vdW-DF2, 0.33 (37%) in r²SCAN+rVV10, 0.18 (21%) in optB88-vdW and 0.27 (30%) in RPBE. These are too few for a pass.", "A lower arrangement may exist. A fragment that is no step's reactant has seldom had such a start.", "Of 161 random states and tops on covered faces, a search twice as long from another seed found one lower by over 0.1 eV for 29 (18%), by 1.12 eV at most, and only a higher one for 25. It found one for 1 of the 2 that had none.", "In 14 random cases with no spin in the narrower cells, VASP's r²SCAN+rVV10 gave the saddles' heights over their two ends within 0.008 eV of this program's on average (1.0% of their mean size), and 0.04 eV at worst."], "outcome": "The top is a saddle that was converged on DFT's forces, with a negative curvature along its mode. DFT relaxations from its two sides gave the structures before and after it. Those could stop at 0.05 eV/Å, so either may be a shelf and no true minimum.", "top_above_the_reactants_eV": {"covered": {"rev-vdW-DF2": 0.48, "r²SCAN+rVV10": 0.48, "optB88-vdW": 0.51, "RPBE": 0.75, "range": "0.27 eV, 49% of their mean size (0.03 eV without RPBE)"}, "clean": {"rev-vdW-DF2": 0.37, "r²SCAN+rVV10": 0.37, "optB88-vdW": 0.4, "RPBE": 0.54}}, "top_above_the_free_molecule_eV": {"covered": {"rev-vdW-DF2": -0.08, "r²SCAN+rVV10": -0.17, "optB88-vdW": -0.07, "RPBE": 0.64, "range": "0.81 eV, 338% of their mean size (0.10 eV without RPBE)", "signs": "differ, but only by RPBE's"}, "clean": {"rev-vdW-DF2": -0.31, "r²SCAN+rVV10": -0.43, "optB88-vdW": -0.28, "RPBE": 0.25}}, "top_above_the_products_eV": {"covered": {"rev-vdW-DF2": 1.85, "r²SCAN+rVV10": 2.0, "optB88-vdW": 1.9, "RPBE": 1.77, "range": "0.23 eV, 12% of their mean size (0.15 eV without RPBE)"}, "clean": {"rev-vdW-DF2": 1.81, "r²SCAN+rVV10": 1.95, "optB88-vdW": 1.86, "RPBE": 1.71}}, "reaction_energy_eV": {"covered": {"rev-vdW-DF2": -1.38, "r²SCAN+rVV10": -1.52, "optB88-vdW": -1.39, "RPBE": -1.02, "range": "0.50 eV, 38% of their mean size (0.14 eV without RPBE)", "signs": "agree"}, "clean": {"rev-vdW-DF2": -1.43, "r²SCAN+rVV10": -1.58, "optB88-vdW": -1.45, "RPBE": -1.17}}, "rise_of_the_top_from_the_clean_face_eV": {"rev-vdW-DF2": 0.23, "r²SCAN+rVV10": 0.26, "optB88-vdW": 0.21, "RPBE": 0.39, "range": "0.18 eV, 66% of their mean size (0.05 eV without RPBE)", "signs": "agree"}, "rates": {"about": "By transition-state theory, at kT/h over the highest in free energy of the top and the two sides, with no tunnelling, diffusion or count of equivalent paths. Where two fragments meet, a constant is per site, and is to be multiplied by both coverages. The adsorbate's atoms vibrate harmonically on a rigid slab, with imaginary modes and those under 50 cm⁻¹ raised to that, which understates the entropy of what is loosely bound. They leave out the layer's own vibrations and the entropy of its arrangements.", "°C": [200, 300, 400], "forward": {"rev-vdW-DF2_zero_point_change_to_the_top_eV": -0.18, "rev-vdW-DF2_prefactor_over_the_top_at_300_°C_per_s": "2.8e+12", "log10_rate_constant_per_s": {"rev-vdW-DF2": [9.2, 9.8, 10.2], "r²SCAN+rVV10": [9.2, 9.8, 10.2], "optB88-vdW": [8.9, 9.5, 10.0], "RPBE": [6.3, 7.4, 8.2], "range": [2.9, 2.4, 2.0], "range_without_RPBE": [0.3, 0.3, 0.2]}}, "backward": {"rev-vdW-DF2_zero_point_change_to_the_top_eV": -0.07, "rev-vdW-DF2_prefactor_over_the_top_at_300_°C_per_s": "3.0e+13", "log10_rate_constant_per_s": {"rev-vdW-DF2": [-5.6, -2.2, 0.2], "r²SCAN+rVV10": [-7.1, -3.5, -0.9], "optB88-vdW": [-6.1, -2.6, -0.2], "RPBE": [-4.8, -1.5, 0.8], "range": [2.3, 2.0, 1.7], "range_without_RPBE": [1.5, 1.3, 1.1]}}, "from_the_gas": {"about": "Of an ideal gas that is trapped at every collision, and then either leaves or takes this step, on 15 sites a nm². It assumes a free way to where the path begins, which may be a ready hole in the layer, so the real chance may be orders of magnitude lower.", "collisions_per_site_and_s_at_10_Pa": [19000.0, 17000.0, 16000.0], "log10_chance_per_collision_if_the_way_in_is_free": {"rev-vdW-DF2": [-0.6, -0.9, -1.1], "r²SCAN+rVV10": [-0.2, -0.4, -0.5], "optB88-vdW": [-0.8, -1.0, -1.2], "RPBE": [-8.2, -7.2, -6.4], "range": [8.0, 6.8, 5.9], "range_without_RPBE": [0.6, 0.6, 0.7]}}}, "in_rev-vdW-DF2": {"apart": {"H2O*": "O to 1 Mo", "H*": "H to 3 Mo", "OH*": "O to 3 Mo"}, "along_the_path": {"before": {"eV_against_the_top_on_the_structures_mesh": -0.3, "parting_O1–H2_Å": 0.99, "bonded": "O to 1 Mo"}, "top": {"eV_against_the_top_on_the_structures_mesh": 0.0, "parting_O1–H2_Å": 1.23, "bonded": "O to 1 Mo; H to 1 Mo"}, "after": {"eV_against_the_top_on_the_structures_mesh": -1.62, "parting_O1–H2_Å": 2.95, "bonded": "O to 2 Mo; H to 2 Mo"}}, "at_the_top": {"bonds_to_the_slab_Å": {"O1–Mo(s)": [2.25], "H2–Mo(s)": [2.15]}, "own_bonds_Å": {"O1–H2": 1.23, "O1–H3": 0.98}, "bader_charge_e": -0.44, "bader_charges_e": {"O1": -1.13, "H2": 0.16, "H3": 0.53}, "work_function_eV": {"the_layer_alone": 3.58, "with_it": 3.49}, "wavenumbers_cm-1": "1213i 106 153 328 425 539 975 1076 3459", "to_the_nearest_spectators_Å": ["H2–H(l) 2.53", "O1–H(l) 2.54", "H3–H(l) 3.91"], "structure_Å": "O1 0.00 0.00 1.82; H2 0.88 -0.74 1.40; H3 0.35 0.78 2.31; Mo(s) -1.07 0.53 -0.08; Mo(s) 1.65 0.48 -0.20; H(l) 2.90 -0.51 2.91; H(l) -2.27 -0.44 2.87; H(l) -1.76 4.07 2.41"}}, "notes": ["Some of the clean face's values are from a cell of another width."], "doubts": ["The barrier to getting through the layer from the gas has no estimate here, and may be what limits this step."], "run_times": ["a search for a fragment's layers with the learned potential PET-MAD (226 atoms): 3,383 s on 16 vCPUs (AMD EPYC).", "anneals by molecular dynamics, and relaxations with a learned potential, and not DFT (154 atoms): 136 s on one shared H100.", "relaxations with a learned potential, and not DFT (154 atoms): 2 s on one shared H100.", "rev-vdW-DF2 relaxation of a slab in our DFT code, 5 runs (154 atoms): 256 to 524 s each on 16 vCPUs (AMD EPYC, Intel Xeon).", "a run of our DFT code that needed more memory, 2 runs (154 to 157 atoms): 186 to 416 s each on 16 vCPUs (AMD EPYC, Intel Xeon).", "rev-vdW-DF2 single point on a slab in our DFT code, with a search for lower electronic states, 2 runs (154 to 157 atoms): 259 to 326 s each on 32 vCPUs (AMD EPYC).", "a search for a fragment's poses with the learned potential PET-MAD (103 atoms): 180 s on 16 vCPUs (Intel Xeon).", "a search for a step's saddles with the learned potential PET-MAD, 2 runs (103 to 157 atoms): 1,016 to 2,498 s each on 16 vCPUs (AMD EPYC).", "a search for a fragment's poses among spectators with the learned potential PET-MAD (157 atoms): 659 s on 16 vCPUs (AMD EPYC).", "rev-vdW-DF2 search for a saddle and its ends in our DFT code, with the learned potential PET-MAD choosing the steps (157 atoms): 2,855 s on 16 vCPUs (AMD EPYC).", "rev-vdW-DF2 single point on a slab in our DFT code, with a search for lower electronic states, 2 runs (154 atoms): 61 to 548 s each on 16 vCPUs (AMD EPYC).", "r²SCAN+rVV10 single point on a slab in our DFT code, with a search for lower electronic states, 2 runs (154 to 157 atoms): 332 to 777 s each on 16 vCPUs (AMD EPYC, Intel Xeon).", "optB88-vdW single point on a slab in our DFT code, with a search for lower electronic states, 2 runs (154 to 157 atoms): 117 to 165 s each on 16 vCPUs (AMD EPYC).", "RPBE single point on a slab in our DFT code, with a search for lower electronic states, 2 runs (154 to 157 atoms): 88 to 93 s each on 16 vCPUs (AMD EPYC).", "rev-vdW-DF2 force constants of an adsorbate by finite differences in our DFT code (157 atoms): 1,437 s on 16 vCPUs (Intel Xeon)."]}